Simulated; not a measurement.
{"formula": "Rb2OsBr5Cl", "space_group": "I4mm", "property": "refractive index and optical absorption", "method": {"name": "r²SCAN+rVV10 by independent particles, moved to HSE06's gap, without excitons, local fields, phonons or spin–orbit coupling", "program": "dft", "known_error": "In our test on PbTe, whose gap spin–orbit coupling nearly closes, this method falsely made it a solar cell of 28% efficiency."}, "notes": ["Spin–orbit coupling, which is left out, may change the gap and this spectrum.", "The onsets share the error of HSE06's gap. In our one test on a magnet of a 4d or 5d metal HSE06's gap was about 2 eV wider than the measured one, and in 44 magnetic insulators of 3d metals it missed by 0.7 eV on average.", "The remaining notes are on the crystal's structure and ground state.", "Without a U, the gap in r²SCAN+rVV10 of a compound with moments on an open d shell can be several times too narrow.", "With spin–orbit coupling a gap in r²SCAN+rVV10 is usually too narrow, so it needn't be nearer the real one than the gap without.", "The magnetic orders were compared without spin–orbit coupling, which is strong on Os, and can change which is lowest.", "r²SCAN+rVV10 can choose the wrong magnetic order, or give one to a crystal that really has none."], "caution": "Some of these results are doubtful; see the notes after them.", "structure": {"cell": {"a": 7.46, "c": 9.812}, "sites": [["Rb", "4b", 0, 0.5, 0], ["Os", "2a", 0, 0, 0.2508], ["Br", "2a", 0, 0, 0.0008], ["Br", "8c", 0.238, 0.238, 0.25], ["Cl", "2a", 0, 0, 0.4866]], "relaxed_in": "r²SCAN+rVV10", "starting_structure": "a calculated one from the Alexandria database"}, "values": {"refractive_index_at_long_wavelengths": 2.03, "electronic_permittivity": 4.12, "refractive_index_at_589_nm": 2.21, "refractive_index_at_589_nm_by_polarisation": {"across c": 2.15, "along c": 2.32}, "birefringence_at_long_wavelengths": 0.067, "birefringence_at_589_nm": 0.167, "abbe_number": null, "onset_of_direct_absorption_at_1_per_μm_eV": 2.63, "onset_above_band_gap_eV": 1.2, "onset_of_direct_absorption_at_10_per_μm_eV": 2.66, "direct_absorption_at_589_nm_per_μm": 0.33, "efficiency_of_an_ideal_solar_cell_0.5_μm_thick_by_direct_absorption_percent": 7.3}, "ground_state": {"method": "r²SCAN+rVV10", "program": "dft", "energy_above_hull_meV_per_atom": 0, "magnetic_order": "antiferromagnetic"}, "notes_on_the_results": {"notes": ["Spin–orbit coupling takes much of r²SCAN+rVV10's gap, so this spectrum, which lacks it, may be far from the real one.", "Every transition is moved up by 1.11 eV, which makes the least direct gap 1.50 eV, as in HSE06. The band gap in HSE06 is 1.43 eV, and without phonons nothing is absorbed between the two.", "The transition across r²SCAN+rVV10's least direct gap is forbidden or nearly so: its Kane energy 2|p|²/m is under 0.01 eV. No transition at that point up to 3.0 eV higher has a mean Kane energy of 1 eV.", "Direct absorption that is under 1 per μm, but can still matter in a thick piece, begins at the least direct gap of 1.50 eV.", "Some polarisation reaches 1 per μm at 2.18 eV, but from 2.26 to 2.62 eV none does, and only at 2.64 eV do they all. By axis, it is first reached at 2.64 eV across c and 2.18 eV along c. In between, the strongest absorption falls back to 0.02 per μm, at 2.58 eV.", "Up to 9 eV, the mean ε₂, smoothed by 0.1 eV, has 5 peaks, of which the lowest in energy and the most prominent are 3.5 at 2.7 eV, 2.5 at 3.5 eV, 3.2 at 5.2 eV and 3.0 at 7.4 eV.", "Light of 589 nm lies above the direct gap, so the index there is the real part of a complex one, which we haven't tested and which can change fast with the wavelength. The mean index rises by 0.3734 from 656 to 486 nm, for an Abbe number of 3.2, which doesn't count, since the crystal absorbs at or near those wavelengths.", "Sunlight (AM1.5G) offers 31.7 mA/cm² above the band gap of 1.43 eV, of which a film 500 nm thick on a mirror, with no reflection at its front, absorbs 7.3 by direct transitions. With only the radiative loss of a perfect absorber with that gap, a film's efficiency would be 7.3%. That is as uncertain as the absorption near the edge.", "The shift exceeds the gap that it corrects, so the strength of the absorption near the edge is uncertain. Where that absorption is strong, the index is uncertain too, even at long wavelengths. In a magnet one shift for all transitions is crude, and those within an ion's own shell, which colour many such crystals, are missing. If p, d or f levels of Os form a band edge, spin–orbit coupling mixes them, which can brighten a weak or forbidden transition, though not one that parity forbids, and can shrink the spread between polarisations.", "A weaker band lies below the main absorption, and the onset at 1 per μm may be either's.", "The remaining notes are on the crystal's structure and ground state.", "By the formula's charges, its Os has four 5d electrons, and in an octahedron spin–orbit coupling usually leaves such an ion with no moment (J = 0). So the real crystal may well have no moments on Os, and no order of them. In our tests K₂OsBr₆ and Ba₂YIrO₆ kept their moments even with the coupling, though both are really non-magnetic (Warzanowski et al., doi:10.1103/PhysRevB.108.125120, 2023; and Hammerath et al., arXiv:1707.06027, 2017)."]}, "run_times": {"this_property": ["HSE06 single point with band energies (18 atoms, 3×3×3 k-mesh, bands at 5 k-points, spin-polarised): 2.1 min on 16 vCPUs (Intel Xeon).", "r²SCAN+rVV10 single point with independent-particle optics (18 atoms, 192 k-points, 48-point k-mesh for the optics, 182 bands, k·p interpolation between the k-points, spin-polarised): 42 s on 16 vCPUs (AMD EPYC).", "r²SCAN+rVV10 single point with independent-particle optics (18 atoms, 192 k-points, 1 k-point for the optics, 34 empty bands, spin-polarised): 51 s on 16 vCPUs (AMD EPYC).", "Together these used 58 vCPU-minutes."]}}